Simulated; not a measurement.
{"formula": "CaMg2CrN4", "space_group": "Pmn2_1", "property": "spontaneous polarisation and its reversal", "method": {"name": "r²SCAN, with a search for a non-polar structure from which the Berry phase could be followed, at 0 K", "program": "The DFT code, with our own scripts for that search", "known_error": "In our tests on eight crystals a second program repeated the reference's energy within about 4 meV per atom, but those references all had sound paths to their crystals, and lay less than 200 meV per atom above them."}, "notes": ["The reference was relaxed with its symmetry held, and is given with its own axes, origin and order of sites.", "The search went on to far references, which take a large shear, or a shift of over 1.2 Å for some atom or 0.56 Å as a root mean square.", "Of four far references that were found, DFT was given only the two that a learned potential, PET-OMat, chose after relaxing each itself. No value here is the potential's.", "References were sought only in the crystal's primitive cell. An antipolar order that needs a larger cell wasn't tried, and could lie far lower, even below the crystal.", "The remaining notes are on the crystal's structure and ground state.", "The gap in r²SCAN is typically 20 to 30% too narrow, by our tests."], "caution": "Some of these results are doubtful; see the notes after them.", "values": {"spontaneous_polarisation_μC_per_cm2": null, "switching_barrier_upper_bound_meV_per_atom": null, "polar_well_depth_upper_bound_meV_per_atom": null, "ideal_switching_field_upper_bound_MV_per_cm": null, "reference_energy_above_the_crystal_meV_per_atom": 211, "reference_structure": {"space_group": "Pmmn", "origin_choice": 2, "cell": {"a": 4.443, "b": 8.144, "c": 5.071}, "sites": [["Ca", "2a", 0.25, 0.25, 0.2355], ["Mg", "4e", 0.25, 0.0071, 0.7758], ["Cr", "2b", 0.25, 0.75, 0.3204], ["N", "2a", 0.25, 0.25, 0.7153], ["N", "2b", 0.25, 0.75, 0.6543], ["N", "4e", 0.25, 0.5483, 0.1938]]}}, "structure": {"cell": {"a": 7.018, "b": 5.681, "c": 5.235}, "sites": [["Ca", "2a", 0, 0.1529, 0], ["Mg", "4b", 0.2442, 0.3312, 0.4818], ["Cr", "2a", 0, 0.8096, 0.4691], ["N", "2a", 0, 0.1183, 0.5249], ["N", "2a", 0, 0.7686, 0.1426], ["N", "4b", 0.202, 0.6775, 0.5906]], "relaxed_in": "r²SCAN", "starting_structure": "a calculated one from the Alexandria database"}, "ground_state": {"method": "r²SCAN", "program": "dft", "energy_above_hull_meV_per_atom": 24, "magnetic_order": "none"}, "notes_on_the_results": {"notes": ["Those differ slightly, which adds to the error of any difference between the runs, and can by itself fail a check.", "No firm polarisation or barrier is given. The reference is a non-polar structure halfway to the reversed crystal, but it has no gap, or one under 0.15 eV, in r²SCAN (whose gaps are usually too narrow). Followed across the little gap that is left, its path gives a polarisation of 107 μC/cm² along −c and a barrier of 212 meV per atom, which are too unsure to be given as values. Each atom is taken straight to a nearby place of its kind in the reversed copy, so routes on which a group turns far, and most on which layers slide, aren't tried.", "With no firm path to it, a reference this high says little of how firmly the crystal is polar, and no depth is given for the polar well.", "A far one, in space group I4/mmm, lies 432 meV per atom above the crystal. It gives no polarisation, since it has no gap, or one under 0.15 eV, in r²SCAN (whose gaps are usually too narrow).", "A far one, in space group Pmna, lies 784 meV per atom above the crystal. It gives no polarisation, since it has no gap, or one under 0.15 eV, in r²SCAN (whose gaps are usually too narrow)."]}, "run_times": {"this_property": ["r²SCAN relaxation, 3 runs (16 atoms, 48 k-points): from 27 s (11 steps) to 38 s (10 steps) on 4 vCPUs, summing to 1.7 min.", "r²SCAN relaxation, 3 runs (16 atoms): from 10 s (108 k-points, 4 steps) to 13 s (216 k-points, 5 steps) on 16 vCPUs (AMD EPYC), summing to 35 s.", "r²SCAN single point, 2 runs (16 atoms): 21 s (216 k-points) and 26 s (512 k-points) on 4 vCPUs (AMD EPYC).", "r²SCAN single point, 2 runs (16 atoms): 11 s (448 k-points) and 11 s (432 k-points) on 16 vCPUs (AMD EPYC).", "r²SCAN single point with band energies, 2 runs (16 atoms, 252 k-points): 11 s (bands at 29 k-points) and 16 s (bands at 239 k-points) on 16 vCPUs (AMD EPYC).", "r²SCAN single point with band energies, 2 runs (16 atoms, 252 k-points, bands at 6 k-points): 16 to 18 s each on 4 vCPUs (AMD EPYC).", "r²SCAN single point with Berry-phase polarisation, 3 runs (16 atoms, 280 k-points): 60 to 77 s each on 4 vCPUs (AMD EPYC), summing to 3.4 min.", "r²SCAN single point with Berry-phase polarisation, 9 runs (16 atoms, 280 k-points): 27 to 35 s each on 4 vCPUs (AMD EPYC), summing to 4.8 min.", "The learned potential PET-OMat, screening of polarisation-switching paths (16 atoms, 4 paths): 23 s on 4 vCPUs (AMD EPYC).", "Together these used 69 vCPU-minutes."]}}